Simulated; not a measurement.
{"formula": "CaIrInGa", "space_group": "Cmc2_1", "property": "optical response and colour of a metal", "method": {"name": "r²SCAN", "program": "dft", "known_error": "In our tests on 21 metals, its reflectance near 633 nm missed the measured one by 4 percentage points in the median, but by 19 to 28 in copper, TiN and AuAl₂, and in an earlier test by 38 in VN."}, "notes": ["The spectrum is that of independent particles, without local fields or spin–orbit coupling. The free electrons' damping isn't calculated, but taken as 0.1 eV. The transitions between bands are smeared by 0.1 eV, and their lifetimes, which would smooth peaks and dips, are left out.", "A reflectance is a flat surface's at normal incidence, and the colour is that of its mirror reflection in daylight. They and ε are means over polarisations. The film is free-standing and has that mean ε, and the sunlight is AM1.5G. The sphere is far smaller than the wavelength, and a value for a range is a mean over photon energy.", "The lowest plasmon is taken as the first energy at which ε₁ rises through zero with an ε₂ under 2, or under 5 if that zero is sharp. The strongest peak of energy loss can lie far higher. Over 8 eV ε₁ often grazes zero, so the plasmon can be many eV wide, and another zero could have counted. Its energy hasn't been tested against measurement."], "values": {"unscreened_plasma_energy_of_free_electrons_eV": 4.78, "least_unscreened_plasma_energy_over_polarisations_eV": 3.07, "polarisation_of_plasmon_and_onset": "along c", "lowest_plasmon_eV": 13.2, "interband_onset_eV": null, "reflectance_percent": {"450 nm": 48, "550 nm": 50, "633 nm": 58, "650 nm": 60}, "permittivity_at_633_nm": {"ε1": -5.9, "ε2": 11}, "interband_ε2": {"0.5 eV": 37, "0.75 eV": 26, "1 eV": 27, "1.25 eV": 23, "1.5 eV": 23, "2 eV": 11, "3 eV": 10, "5 eV": 6.0}, "plasmonic_quality_−ε1/ε2_at_633_nm": 0.52, "colour_CIELAB": {"L*": 77, "a*": 5, "b*": 4, "C*": 6}, "sunlight_absorbed_by_an_opaque_piece_percent": 40, "daylight_through_a_10_nm_film_percent": 37, "width_of_hyperbolic_range_eV": 0.0, "absorption_of_a_small_sphere_in_water_um2_per_um3": {"400 to 700 nm": 21, "700 to 1350 nm": 5.5}, "mean_interband_ε2_from_800_to_2500_nm": 26}, "structure": {"cell": {"a": 4.265, "b": 10.487, "c": 7.396}, "sites": [["Ca", "4a", 0, 0.0703, 0], ["Ir", "4a", 0, 0.2123, 0.474], ["In", "4a", 0, 0.3654, 0.1791], ["Ga", "4a", 0, 0.3332, 0.7843]], "relaxed_in": "r²SCAN", "starting_structure": "a calculated one from the Open Quantum Materials Database"}, "ground_state": {"method": "r²SCAN", "program": "dft", "energy_above_hull_meV_per_atom": 51, "magnetic_order": "none"}, "notes_on_the_results": {"notes": ["The free electrons' plasma energy is 4.78 eV (5.4 along a, 3.1 along b and 5.5 along c). The plasmon is given for light polarised along c, where the crystal conducts best. That polarisation's ε₁ first rises through zero at 3.05 eV, but with an ε₂ of 8.1 that is too damped to count as a plasmon. The lowest zero that is sharp, or has little loss, is the plasmon at 13.20 eV.", "For light polarised along c, the ε₂ of the transitions between bands is already over 1 at 0.3 eV, the lowest energy that is looked at, so no onset is given. A clear window, in which it stays under 1 just above the plasmon, is looked for only where the plasmon lies under 5 eV.", "At 633 nm, by axis, ε is −13 + 13i along a, 3.3 + 11i along b and −8.3 + 9.8i along c. Depending on the polarisation, it reflects 71% along a, 40% along b and 64% along c, a contrast of 31 points.", "The absorption of a small sphere of it in water has no strong, clear peak between 0.5 and 5 eV, but rises to 72 μm² per μm³ by 5 eV. The sphere's plasmon needs ε₁ near −3.5 and a small ε₂.", "From 1.63 eV to 3.73 eV, ε₁ is negative for one polarisation and positive for another, and that is the widest of several such stretches. But to count as hyperbolic it has to be larger in size than ε₂ in both, and no such range is 0.05 eV wide. Within that stretch it comes nearest at 2.24 eV, where ε is −6.2 + 11i along a, 5.3 + 12i along b and −3.9 + 9.3i along c."]}, "run_times": {"this_property": ["r²SCAN single point with independent-particle optics (8 atoms, 400 k-points, 200-point k-mesh for the optics, 123 bands, k·p interpolation between the k-points): 2.0 min on 4 vCPUs (AMD EPYC)."]}}